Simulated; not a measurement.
{"formula": "TaIrAl", "space_group": "I4mm", "property": "Mössbauer parameters", "of": {"nucleus": "193Ir"}, "method": {"name": "r²SCAN", "program": "dft", "known_error": "These runs use's own PAW data, which differ from the ground state's."}, "notes": ["Spin–orbit coupling is left out, which can move the gradients at and beside Ta and Ir. In our tests it moved some heavy elements' by next to nothing, and Bi's in Bi₂Se₃ by over half."], "caution": "The crystal's structure or ground state is in some doubt; see the notes after the results.", "values": {"sites": {"Ir": {"isomer_shift_mm_per_s": 0.44, "quadrupole_splitting_mm_per_s": 0.36, "Vzz_1e21_V_per_m2": 2.3, "asymmetry": 0, "Vzz_axis": "along c"}}}, "structure": {"cell": {"a": 2.906, "c": 10.796}, "sites": [["Ta", "2a", 0, 0, 0], ["Ir", "2a", 0, 0, 0.3258], ["Al", "2a", 0, 0, 0.6827]], "relaxed_in": "r²SCAN", "starting_structure": "a calculated one from the Alexandria database"}, "ground_state": {"method": "r²SCAN", "program": "dft", "energy_above_hull_meV_per_atom": 91, "magnetic_order": "none"}, "notes_on_the_results": {"notes": ["The parameters are for atoms at rest. Velocities are for the γ ray of 73 keV. The splitting has the sign of eQVzz, for the ground level's tabulated quadrupole moment Q of +751 mb (Stone, IAEA, INDC(NDS)-0833, 2021).", "By Löwdin's projections in the DFT code, Ir's d orbitals hold 8.05 electrons, and dxy + dx²−y² − (dxz + dyz)/2 − dz² is −0.07, with z along the axis of Vzz. These counts move charge from anions to cations, so they compare only between sites with like neighbours, and to about 0.03 electron. A positive imbalance makes Vzz more positive, but uneven p orbitals, which aren't counted, often outweigh it.", "The isomer shift is against Ir metal, from the density at the nucleus by a straight line that is fitted to the measured shifts of 7 sites. So few sites make the known error itself unsure, and five of them are complex ions, which we calculated in salts of our own choice.", "The remaining notes are on the crystal's structure and ground state.", "Another structure of this formula, one from OQMD in space group P-62m, lies 38 meV per atom below the crystal."]}, "run_times": {"this_property": ["r²SCAN single point with electric field gradients (3 atoms, 21,952 k-points): 3.9 min on 4 vCPUs (Intel Xeon).", "r²SCAN single point with electric field gradients on a coarser k-mesh as a check (3 atoms, 9,000 k-points): 64 s on 4 vCPUs (Intel Xeon).", "r²SCAN single point (3 atoms, 4,608 k-points): 22 s on 4 vCPUs (Intel Xeon).", "Together these used 21 vCPU-minutes."]}}